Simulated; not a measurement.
{"formula": "Cu2HgGeTeSe3", "space_group": "Cm", "property": "electric field gradients and quadrupole couplings", "method": {"name": "r²SCAN+rVV10", "program": "dft", "known_error": "These runs use's own PAW data, which differ from the ground state's."}, "notes": ["The gradients are for atoms at rest. Vzz is the tensor's principal value of largest size. A coupling is the size of eQVzz/h, for the isotope's tabulated quadrupole moment Q (Stone, IAEA, INDC(NDS)-0833, 2021). A site's number counts its element's sites in the structure's order.", "Spin–orbit coupling is left out, which can move the gradients at and beside Hg and Te. In our tests it moved some heavy elements' by next to nothing, and Bi's in Bi₂Se₃ by over half.", "We haven't compared a gradient at Hg with measurement, so the known error doesn't cover it.", "The remaining notes are on the crystal's structure and ground state.", "r²SCAN+rVV10 puts Cu's and Ag's filled d levels too high, so such a compound's gap is typically 0.6 to 1.1 eV too narrow, and can close."], "caution": "Some of these results are doubtful; see the notes after them.", "structure": {"cell": {"a": 8.31, "b": 8.282, "c": 6.941, "beta": 126.05}, "sites": [["Cu", "4b", 0, 0.236, 0], ["Hg", "2a", 0.49, 0, 0.483], ["Ge", "2a", 0.9752, 0, 0.4796], ["Te", "2a", 0.3611, 0, 0.7716], ["Se", "2a", 0.8885, 0, 0.7549], ["Se", "4b", 0.3536, 0.2706, 0.2137]], "relaxed_in": "r²SCAN+rVV10", "starting_structure": "a calculated one from the Open Quantum Materials Database"}, "values": {"sites": {"Cu": {"Vzz_1e21_V_per_m2": -1.05, "asymmetry": 0.98, "isotope": "63Cu", "quadrupole_coupling_size_MHz": 5.59, "highest_NQR_line_MHz": 3.21}, "Hg": {"Vzz_1e21_V_per_m2": 7.79, "asymmetry": 0.83, "Vzz_axis": "at 45° to its shortest bond (to Se)", "isotope": "201Hg", "quadrupole_coupling_size_MHz": 72.9, "highest_NQR_line_MHz": 40.4}, "Ge": {"Vzz_1e21_V_per_m2": -1.18, "asymmetry": 0.38, "isotope": "73Ge", "quadrupole_coupling_size_MHz": 5.6, "highest_NQR_line_MHz": 0.922}, "Te": {"Vzz_1e21_V_per_m2": 40.3, "asymmetry": 0.81}, "Se1": {"Vzz_1e21_V_per_m2": 24.7, "asymmetry": 0.68}, "Se2": {"Vzz_1e21_V_per_m2": 25.6, "asymmetry": 0.38}}}, "ground_state": {"method": "r²SCAN+rVV10", "program": "dft", "energy_above_hull_meV_per_atom": 25, "magnetic_order": "none"}, "notes_on_the_results": {"notes": ["At Cu, Ge, Te, Se1 and Se2, a coarser mesh of k-points may change the gradient by up to a quarter, or by 0.04 × 10²¹ V/m² where it is small.", "Where the asymmetry is near 1, Vzz's sign and axis say little."]}, "run_times": {"this_property": ["r²SCAN+rVV10 single point with electric field gradients (8 atoms, 2,000 k-points): 2.1 min on 16 vCPUs (Intel Xeon).", "r²SCAN+rVV10 single point with electric field gradients on a coarser k-mesh as a check (8 atoms, 972 k-points): 2.8 min on 4 vCPUs (Intel Xeon).", "Together these used 45 vCPU-minutes."]}}